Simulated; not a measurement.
{"formula": "Ag2Zn(SCN)4", "space_group": "C2/c", "property": "refractive index and optical absorption", "method": {"name": "r²SCAN by independent particles, moved to HSE06's gap, without excitons, local fields, phonons or spin–orbit coupling", "program": "dft", "known_error": "In our tests on 54 crystals with direct gaps over 1.2 eV, it missed the refractive index measured below the gap by 3% on average, while Abbe numbers were about a quarter too high, and absorption near the edge was often only half the measured."}, "notes": ["Local fields, which are strong in a molecule or a molecular ion, would lower the index most along its bonds, and can halve the birefringence.", "Coordinates of k are in the reciprocal axes of the conventional cell.", "The remaining notes are on the crystal's structure and ground state.", "r²SCAN puts Cu's and Ag's filled d levels too high, so such a compound's gap is typically 0.6 to 1.1 eV too narrow, and can close."], "values": {"refractive_index_at_long_wavelengths": 1.93, "electronic_permittivity": 3.71, "refractive_index_at_589_nm": 1.99, "refractive_index_at_589_nm_by_polarisation": {"at 3° from c": 1.79, "along b": 1.98, "nearly perpendicular to the bc plane": 2.18}, "birefringence_at_long_wavelengths": 0.345, "birefringence_at_589_nm": 0.39, "abbe_number": 21, "onset_of_direct_absorption_at_1_per_μm_eV": 4.33, "onset_above_band_gap_eV": 0.07, "onset_of_direct_absorption_at_10_per_μm_eV": 4.71, "direct_absorption_at_589_nm_per_μm": 0, "efficiency_of_an_ideal_solar_cell_0.5_μm_thick_by_direct_absorption_percent": 0.0}, "structure": {"cell": {"a": 19.701, "b": 7.784, "c": 7.963, "beta": 96.39}, "sites": [["Ag", "8f", 0.2038, 0.0964, 0.2623], ["Zn", "4e", 0, 0.6658, 0.25], ["C", "8f", 0.082, 0.0637, 0.9613], ["C", "8f", 0.1272, 0.4673, 0.1627], ["N", "8f", 0.0447, 0.8245, 0.4173], ["N", "8f", 0.0743, 0.477, 0.6869], ["S", "8f", 0.134, 0.0926, 0.5256], ["S", "8f", 0.201, 0.391, 0.1201]], "relaxed_in": "r²SCAN", "starting_structure": "a measured one from the Crystallography Open Database"}, "ground_state": {"method": "r²SCAN", "program": "dft", "energy_above_hull_meV_per_atom": 253, "magnetic_order": "none"}, "notes_on_the_results": {"notes": ["Every transition is moved up by 0.82 eV, which makes the least direct gap 4.32 eV, as in HSE06. The band gap in HSE06 is 4.26 eV, and without phonons nothing is absorbed between the two.", "The transition across r²SCAN's least direct gap, at a point near k = (0.56, 0, −0.02), is weak: its Kane energy 2|p|²/m is 0.29 eV, as a mean over polarisations. The first transition at that point whose mean Kane energy is 1 eV or more lies 1.14 eV higher.", "Some polarisation reaches 1 per μm at 4.32 eV, and at 4.43 eV all of them do, a spread of 0.10 eV. The first polarisation lies at 18° from a and the last along b, 90° apart.", "Up to 11 eV, the mean ε₂, smoothed, has a peak of 6.2 at 5.6 eV.", "The onsets share the error of HSE06's gap. In our tests on crystals other than halides to which it gave 4 to 6 eV, HSE06 missed 14 measured band gaps by 0.4 eV on average, nearly always too narrow, and 28 edges of absorption by as much, either way."]}, "run_times": {"this_property": ["HSE06 single point with band energies (30 atoms, 15 k-points, bands at 6 k-points): 35 s on 16 vCPUs (AMD EPYC).", "r²SCAN single point with independent-particle optics, 2 runs (30 atoms, 36 k-points): 23 s (1 k-point for the optics, 55 empty bands) and 8.7 min (116 empty bands) on 16 vCPUs (AMD EPYC).", "Together these used 2.6 vCPU-hours."]}}